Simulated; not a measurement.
{"formula": "Na2PtS2", "space_group": "Cmc2_1", "property": "Bader charges", "method": {"name": "r²SCAN, with Bader's analysis of the density", "program": "our DFT code", "known_error": "In our tests on over 100 crystals, our DFT code's and VASP's mean charges of an element differed by 0.01 e in the median, and by about 0.3 e at most, in perchlorates, where our DFT code's match a calculation with all the electrons."}, "notes": ["A Bader charge is not an oxidation state: in a salt it's usually smaller, and in an alloy it also counts how the atoms share the space.", "Our own script averages the atoms' charges, and gives any maximum of the density on a bond between two like atoms of a non-metal or metalloid to those atoms.", "The values leave out spin–orbit coupling.", "The remaining notes are on the crystal's structure and ground state.", "The gap in r²SCAN is typically 20 to 30% too narrow, by our tests."], "structure": {"cell": {"a": 3.56, "b": 10.368, "c": 10.844}, "sites": [["Na", "4a", 0, 0.0676, 0], ["Na", "4a", 0, 0.3282, 0.2156], ["Pt", "4a", 0, 0.3647, 0.8772], ["S", "4a", 0, 0.0506, 0.2593], ["S", "4a", 0, 0.2198, 0.4955]], "relaxed_in": "r²SCAN", "starting_structure": "a calculated one from the Materials Project"}, "values": {"mean_charges_e": {"Na": 0.86, "Pt": 0.02, "S": -0.87}, "mean_basin_volumes_Å3": {"Na": 9.4, "Pt": 24.4, "S": 28.4}}, "ground_state": {"method": "r²SCAN", "program": "our DFT code", "energy_above_hull_meV_per_atom": 0, "magnetic_order": "none"}, "run_times": {"this_property": ["Our DFT code, r²SCAN single point with Bader charges (10 atoms, 192 k-points): 17 s on 4 vCPUs (AMD EPYC)."]}}